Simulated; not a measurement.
{"formula": "Y8Sn3SbTe4", "space_group": "R-3m", "property": "Mössbauer parameters", "of": {"nucleus": "121Sb"}, "method": {"name": "r²SCAN+rVV10", "program": "dft", "known_error": "In our tests its isomer shifts missed 16 measured ones by 0.5 mm/s on average, and its quadrupole couplings missed 83 measured ones of various elements, three of them Sb's, by 10% in the median."}, "notes": ["The parameters are for atoms at rest. Velocities are for the γ ray of 37.13 keV. The coupling is eQVzz, for the ground level's tabulated quadrupole moment Q of −543 mb (Stone, IAEA, INDC(NDS)-0833, 2021).", "The isomer shift is against InSb, from the density at the nucleus by a straight line that is fitted to the measured shifts of 16 sites. In our tests that line put InSb itself at +0.47 mm/s, and not at zero. How well it ranks similar crystals hasn't been tested.", "Spin–orbit coupling is left out, which can move the gradients at and beside Sn, Sb and Te. In our tests it moved some heavy elements' by next to nothing, and Bi's in Bi₂Se₃ by over half."], "values": {"sites": {"Sb": {"isomer_shift_mm_per_s": 1.6, "quadrupole_coupling_mm_per_s": -0.94, "Vzz_1e21_V_per_m2": 2.16, "asymmetry": 0, "Vzz_axis": "along c"}}}, "structure": {"cell": {"a": 8.756, "c": 21.499}, "sites": [["Y", "6c", 0, 0, 0.2452], ["Y", "18h", 0.1651, 0.8349, 0.0883], ["Sn", "9d", 0.5, 0, 0.5], ["Sb", "3b", 0, 0, 0.5], ["Te", "3a", 0, 0, 0], ["Te", "9e", 0.5, 0, 0]], "relaxed_in": "r²SCAN+rVV10", "starting_structure": "a calculated one from the Alexandria database"}, "ground_state": {"method": "r²SCAN+rVV10", "program": "dft", "energy_above_hull_meV_per_atom": 0, "magnetic_order": "none"}, "notes_on_the_results": {"notes": ["By Löwdin's projections, Sb's valence shell holds 1.51 s and 4.01 p electrons, of which the p orbital along the axis of Vzz holds 1.35 electrons, and the two across it 1.33 each on average. These counts move charge from anions to cations, so they compare only between sites with like neighbours, and to about 0.03 electron. In our tests an imbalance of under 0.2 electron followed the gradient poorly. In a few test crystals an s electron was worth about −19 mm/s of shift, and a p electron +1."]}, "run_times": {"this_property": ["r²SCAN+rVV10 single point with electric field gradients, 2 runs (16 atoms): 14 s (6×6×6 k-mesh) and 22 s (432 k-points) on 16 vCPUs (AMD EPYC).", "r²SCAN+rVV10 single point (16 atoms, 8×8×8 k-mesh): 34 s on 16 vCPUs (AMD EPYC).", "Together these used 19 vCPU-minutes."]}}